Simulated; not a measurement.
{"formula": "Y2MoO6", "space_group": "I4_1/acd", "property": "electronic permittivity and Born charges", "method": {"name": "HSE06 perturbation theory, with the ions held, on the structure from r²SCAN", "program": "dft", "known_error": "In our tests of HSE06 on 19 crystals without moments, the electronic permittivity was typically 2% from the measured one, and at worst 35% too low."}, "notes": ["The indices and the reflectance, at normal incidence, hold well below the gap and above the vibrations, and the polarisability is by Clausius and Mossotti's relation. A single permittivity is a mean over directions, and the single index and the reflectance follow from the mean electronic permittivity. The principal indices are listed lowest first, and the birefringence is their spread.", "Tensors have x along a and y in the plane of a and b, and a Born tensor is that of the atom at its site's listed position, with a row for each direction of the field. An element's sites are numbered in the structure's order.", "The structure's stability wasn't tested in HSE06.", "The remaining notes are on the crystal's structure and ground state.", "The gap in r²SCAN is typically 20 to 30% too narrow, by our tests."], "caution": "The crystal's structure or ground state is in some doubt; see the notes after the results.", "structure": {"origin_choice": 2, "cell": {"a": 5.474, "c": 30.93}, "sites": [["Y", "16d", 0, 0.25, 0.0366], ["Mo", "8a", 0, 0.25, 0.375], ["O", "16e", 0.2424, 0, 0.25], ["O", "32g", 0.1738, 0.0716, 0.8377]], "relaxed_in": "r²SCAN", "starting_structure": "a guess, made by putting other elements into another crystal's structure, and relaxing or resizing it with learned potentials"}, "values": {"electronic_permittivity": 4.04, "refractive_index": 2.01, "principal_refractive_indices": [2.0, 2.015, 2.015], "birefringence": 0.015, "reflectance_below_the_gap": 0.113, "electronic_polarisability_Å3_per_formula_unit": 13.9, "electronic_permittivity_tensor": [[4.06, 0, 0], [0, 4.06, 0], [0, 0, 4.0]], "born_charges_e": [{"site": "Y", "mean": 4.0, "tensor": [[4.01, 0.36, 0], [-0.55, 3.97, 0], [0, 0, 4.03]]}, {"site": "Mo", "mean": 5.13, "tensor": [[5.46, 0.01, 0], [-0.01, 5.46, 0], [0, 0, 4.47]]}, {"site": "O1", "mean": -2.52, "tensor": [[-2.66, 0, 0], [0, -2.65, 0.24], [0, 0.1, -2.26]]}, {"site": "O2", "mean": -2.02, "tensor": [[-2.01, 0.67, 0.78], [0.65, -2.06, -0.82], [0.77, -0.81, -2.0]]}]}, "ground_state": {"method": "r²SCAN", "program": "dft", "energy_above_hull_meV_per_atom": 18, "magnetic_order": "none"}, "notes_on_the_results": {"notes": ["The remaining notes are on the crystal's structure and ground state.", "The crystal lies 18 meV per atom above another structure of this formula, a measured one (COD 1533443) in space group C2/c."]}, "run_times": {"this_property": ["HSE06 single point (36 atoms, 25 k-points): 48 s on 16 vCPUs (Intel Xeon).", "HSE06 DFPT permittivity and Born charges with their ground state (36 atoms, 25 k-points, further k-points of its own for the field's response): 1.9 min on 32 vCPUs (Intel Xeon).", "Together these used 75 vCPU-minutes."]}}